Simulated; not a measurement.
{"material": "amorphous Hf₇₅Si₉Zr₉Ta₇ oxide", "nominal_atomic_percent": {"Hf": 24.71, "O": 67.05, "Si": 2.97, "Ta": 2.31, "Zr": 2.97}, "how_its_cells_were_made": "The learned potential PET-MAD-S 1.6 cooled 6 melts of about 99 atoms (starting temperature 4200 to 4400 K) at 93 to 98 K/ps, with its pressure corrected to DFT's, to 45% of their starting temperature, and then to 300 K in a few ps. VASP, in r²SCAN+rVV10 without spin, then relaxed each glass's atoms and volume at 0 K. Springs kept the hot anions from pairing. So fast a quench leaves more disorder than a real glass has, and the composition may really crystallise or unmix.", "cell": "Number 4 of 6. One cell's values scatter about the glass's.", "atoms_in_the_cell": {"Hf": 24, "O": 65, "Si": 3, "Ta": 2, "Zr": 3}, "structure": {"method": "A learned potential's quench, last relaxed in r²SCAN+rVV10 by our DFT code.", "cubic_cell_side_angstrom": 10.585, "positions_angstrom": {"Hf": [[2.63, 0.22, 9.69], [10.14, 8.13, 9.43], [4.41, 8.1, 5.41], [2.37, 9.58, 2.42], [0.23, 10.54, 7.55], [4.38, 2.07, 1.32], [10.58, 4.08, 9.89], [10.52, 1.4, 1.1], [2.01, 4.73, 1.98], [7.86, 8.85, 6.59], [7.08, 5.69, 4.6], [3.39, 3.79, 9.26], [7.74, 0.49, 9.47], [2.91, 0.77, 5.81], [0.69, 3.7, 6.59], [6.73, 7.18, 9.79], [8.53, 5.77, 1.47], [2.95, 7.03, 10.17], [8.85, 5.84, 7.49], [8.33, 2.7, 6.66], [5.29, 5.43, 7.43], [6.77, 3.72, 9.95], [7.5, 0.9, 2.23], [5.05, 9.64, 8.19]], "O": [[7.33, 4.54, 6.4], [1.53, 3.63, 8.42], [8.77, 7.34, 2.88], [0.02, 8.27, 7.23], [9.87, 6.04, 9.35], [2.67, 7.77, 1.49], [3.55, 4.6, 6.62], [1.83, 5.04, 10.46], [10.47, 5.34, 1.91], [0.13, 8.3, 0.76], [6.28, 8.83, 5.47], [6.69, 1.6, 0.42], [9.61, 3.76, 5.3], [4.49, 0.71, 8.98], [1.53, 7.14, 8.76], [8.18, 4.72, 3.17], [4.05, 9.81, 6.46], [6.57, 9.65, 2.03], [0.24, 1.69, 3.47], [5.77, 1.78, 2.95], [2.93, 2.18, 10.46], [3.38, 5.75, 3.61], [9.19, 9.95, 8.74], [3.76, 5.62, 1.11], [1.6, 0.23, 1.04], [4.5, 2.03, 5.26], [4.2, 10.41, 1.11], [0.98, 9.7, 9.26], [5.16, 7.81, 0.7], [8.75, 10.22, 3.26], [8.23, 7.68, 8.34], [2.09, 0.88, 7.82], [8.88, 2.29, 2.15], [6.34, 9.51, 10.02], [10.25, 1.96, 9.86], [8.85, 10.55, 0.76], [1.34, 4.35, 3.95], [6.89, 10.32, 7.71], [5.62, 4.03, 4.34], [10.19, 1.8, 6.78], [3.33, 3.19, 2.56], [5.24, 3.6, 8.38], [6.72, 5.61, 0.48], [3.98, 8.44, 3.5], [0.45, 5.8, 6.7], [4.99, 3.58, 0.29], [2.61, 7.46, 6.29], [3.53, 8.9, 9.47], [8.34, 7.74, 0.38], [5.36, 6.33, 5.62], [5.59, 7.57, 8.04], [7.61, 2.28, 8.54], [7.26, 1.94, 5.09], [9.56, 3.97, 7.92], [1.22, 10.19, 5.81], [7.08, 5.43, 8.66], [0.76, 3.19, 1.32], [8.68, 4.09, 0.15], [8.27, 6.89, 5.8], [9.17, 10.18, 5.98], [6.11, 6.57, 3.05], [0.45, 9.22, 3.07], [2.05, 2.6, 5.63], [4.09, 5.78, 9.09], [2.77, 0.23, 3.87]], "Si": [[1.27, 7.18, 7.13], [5.5, 9.42, 0.87], [5.85, 2.43, 4.47]], "Ta": [[9.31, 8.8, 1.93], [4.39, 6.81, 2.42]], "Zr": [[10.42, 0.06, 4.43], [3.39, 3.95, 4.74], [10.05, 3.66, 3.31]]}}, "density": {"method": "The volume that VASP's r²SCAN+rVV10 gave after the learned potential's quench.", "known_error": "It was 4% from the measured density (root mean square) in 45 oxide glasses and dense films.", "g_per_cm3": 8.46}, "thermal_conductivity": {"method": "Calculated by the harmonic theory of Allen and Feldman, in r²SCAN+rVV10 without spin, by our plane-wave PAW DFT code. That relaxed the cell's atoms again at its volume, to 0.003 eV/Å, and found its force constants by perturbation theory, at 500 eV and Γ. They were interpolated to 4×4×4 wavevectors, with the long-ranged forces of the Born charges. A mode's diffusivity sums its couplings to the others by the heat flux, and we gave that sum's delta function a Gaussian's standard deviation of 1.2 meV, which is four spacings of the lower half of the modes. The modes have Bose–Einstein statistics, and the structure is frozen at every temperature. Anharmonicity, the long free paths of sound waves, any electrons' heat and a film's interfaces are left out.", "known_error": "It usually reads low, and it failed its check on films. For about 55 bulk oxide glasses at room temperature, it gave a median 0.8 of the measured value, and 0.65 to 1.1 for eight in ten. About a quarter of those were measured as diffusivities, which we multiplied by our own heat capacities. For 19 oxide and nitride films the median was 0.8 too, but that range was 0.5 to 1.6, and it predicted the changes between one laboratory's films no better than assuming none. In–Zn and In–Ga–Zn oxides read 0.45 to 0.75, and no oxide of Hf or Zr could be checked. Other temperatures are nearly unchecked, and the cold values can be much lower still, as Si₃N₄'s was at 100 K.", "cautions": ["Some of these results are doubtful; see the notes after them."], "at_300_k_w_per_m_k": 0.8, "along_x_y_and_z_at_300_k_w_per_m_k": [0.797, 0.764, 0.838], "by_temperature_w_per_m_k": {"100 K": 0.389, "150 K": 0.538, "200 K": 0.653, "250 K": 0.738, "300 K": 0.8, "400 K": 0.877, "500 K": 0.921, "600 K": 0.947}, "notes_on_the_results": {"cautions": ["In this cell, some interpolated modes away from Γ are imaginary, and are left out."]}}, "dielectric_response": {"method": "Perturbation theory in r²SCAN+rVV10 by our DFT code, on a shifted 2×2×2 mesh, with the ions' part from the harmonic modes at Γ. One soft mode can dominate that part in a cell.", "known_error": "These weren't themselves checked against measurements. In 356 oxide cells both constants were a median 2% above those of a method in VASP, whose static constant erred by about 25% against measured oxides. That one was 1.6 to 1.8 times too high for five of nine films with much La or Zr, and only 0.4 to 0.6 of the four highest measured constants, those of Nb₂O₅, SrTa₂O₆, LaLuO₃ and a bismuth borate.", "electronic_dielectric_constant": 4.28, "static_dielectric_constant": 21.6, "mean_born_charges_e": {"Hf": 5.04, "O": -2.43, "Si": 3.54, "Ta": 5.65, "Zr": 5.14}}, "run_times": ["r²SCAN+rVV10 relaxation, perturbation theory with a field and Allen–Feldman sums in our DFT code (97 atoms): 738 s on 16 vCPUs (AMD EPYC)."]}